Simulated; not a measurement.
{"formula": "SrNi4Sb12", "space_group": "Im-3", "property": "optical response and colour of a metal", "method": {"name": "r²SCAN", "program": "dft", "known_error": "In our tests on 21 metals, its reflectance near 633 nm missed the measured one by 4 percentage points in the median, but by 19 to 28 in copper, TiN and AuAl₂, and in an earlier test by 38 in VN."}, "notes": ["The spectrum is that of independent particles, without local fields or spin–orbit coupling. The free electrons' damping isn't calculated, but taken as 0.1 eV. The transitions between bands are smeared by 0.1 eV, and their lifetimes, which would smooth peaks and dips, are left out.", "A reflectance is a flat surface's at normal incidence, and the colour is that of its mirror reflection in daylight. They and ε are means over polarisations. The film is free-standing and has that mean ε, and the sunlight is AM1.5G. The sphere is far smaller than the wavelength, and a value for a range is a mean over photon energy. The dip is the lowest clear local minimum from 390 to 750 nm, and its place is only rough.", "The lowest plasmon is taken as the first energy at which ε₁ rises through zero with an ε₂ under 2, or under 5 if that zero is sharp. The strongest peak of energy loss can lie far higher. Over 8 eV ε₁ often grazes zero, so the plasmon can be many eV wide, and another zero could have counted. Its energy hasn't been tested against measurement."], "values": {"unscreened_plasma_energy_of_free_electrons_eV": 3.73, "lowest_plasmon_eV": 15.55, "interband_onset_eV": null, "reflectance_percent": {"450 nm": 57, "550 nm": 58, "633 nm": 57, "650 nm": 57}, "permittivity_at_633_nm": {"ε1": 0.13, "ε2": 24}, "dip_in_reflectance": {"wavelength_nm": 420, "reflectance_percent": 56}, "interband_ε2": {"0.5 eV": 80, "0.75 eV": 44, "1 eV": 30, "1.25 eV": 34, "1.5 eV": 31, "2 eV": 25, "3 eV": 21, "5 eV": 6.3}, "colour_CIELAB": {"L*": 80, "a*": 0, "b*": 1, "C*": 1}, "sunlight_absorbed_by_an_opaque_piece_percent": 38, "daylight_through_a_10_nm_film_percent": 18, "absorption_of_a_small_sphere_in_water_um2_per_um3": {"400 to 700 nm": 12, "700 to 1350 nm": 4.5}, "mean_interband_ε2_from_800_to_2500_nm": 40}, "structure": {"cell": {"a": 9.291}, "sites": [["Sr", "2a", 0, 0, 0], ["Ni", "8c", 0.25, 0.25, 0.25], ["Sb", "24g", 0, 0.1613, 0.3394]], "relaxed_in": "r²SCAN", "starting_structure": "a calculated one from the Alexandria database"}, "ground_state": {"method": "r²SCAN", "program": "dft", "energy_above_hull_meV_per_atom": 51, "magnetic_order": "none"}, "notes_on_the_results": {"notes": ["The mean ε₁ first rises through zero at 1.13 eV, but with an ε₂ of 31 that is too damped to count as a plasmon. The lowest zero that is sharp, or has little loss, is the plasmon at 15.55 eV.", "The mean ε₂ of the transitions between bands is already over 1 at 0.3 eV, the lowest energy that is looked at, so no onset is given. A clear window, in which it stays under 1 just above the plasmon, is looked for only where the plasmon lies under 5 eV.", "The absorption of a small sphere of it in water has no strong, clear peak between 0.5 and 5 eV, but rises to 75 μm² per μm³ by 5 eV. The sphere's plasmon needs ε₁ near −3.5 and a small ε₂."]}, "run_times": {"this_property": ["r²SCAN single point with independent-particle optics (17 atoms, 6×6×6 k-mesh, 271 bands, k·p interpolation between the k-points): 1.8 min on 4 vCPUs (Intel Xeon)."]}}